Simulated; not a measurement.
{"formula": "PuPd", "space_group": "Pnma", "property": "a calculation that gave no result", "of": {"calculation": "small strains"}, "method": {"name": "small strains, for the crystal as relaxed in r²SCAN", "program": "The DFT code for the ground state"}, "notes": ["The remaining notes are on the crystal's structure and ground state.", "A real form can lie above another if it is made at high pressure or temperature. DFT can also misrank two forms, as r²SCAN puts rutile above anatase, and hcp Co above bcc.", "A partly filled 5f shell has several states in r²SCAN, and a calculation can end in one that is up to 0.1 eV per atom above the lowest, with another gap and another ranking of the magnetic orders. In our tests, r²SCAN's volumes for metals with moments on plutonium ran from 6% too small to 10% too large.", "The ground state's moments on plutonium are the spins alone, without the orbital moments that spin–orbit coupling brings. The real moments on plutonium, and their order, may be quite different, and in many such metals they vanish.", "DFT can miss strong correlation in the 5f bands of plutonium, so the real states at the Fermi level may be quite different.", "r²SCAN can give a metal moments that are too large, or that the real one lacks, and can choose the wrong order."], "caution": "The crystal's structure or ground state is in some doubt; see the notes after the results.", "structure": {"cell": {"a": 7.253, "b": 4.487, "c": 5.749}, "sites": [["Pu", "4c", 0.1797, 0.25, 0.1447], ["Pd", "4c", 0.044, 0.25, 0.6486]], "relaxed_in": "r²SCAN", "starting_structure": "a measured one from the Crystallography Open Database"}, "ground_state": {"method": "r²SCAN", "program": "dft", "energy_above_hull_meV_per_atom": 12, "magnetic_order": "ferromagnetic", "kind_of_order_is_decided_in_this_method": false}, "notes_on_the_results": {"notes": ["A strained cell's electrons did not reach self-consistency.", "The remaining notes are on the crystal's structure and ground state.", "The crystal lies 12 meV per atom above another structure of this formula, one built by analogy with a form of SmPd, in space group Cmcm.", "The magnetic order is undecided, since the lowest states are too close to rank with confidence."]}, "run_times": {"this_calculation": ["r²SCAN relaxation in a fixed cell for the elastic constants, with its SCF unconverged, 7 runs (8 atoms, 1,800 k-points, spin-polarised): 13 to 29 min each on 16 vCPUs (AMD EPYC), summing to 2.5 h.", "r²SCAN relaxation in a fixed cell for the elastic constants, 2 runs (8 atoms, 1,800 k-points, spin-polarised, 4 steps): 18 to 35 min each on 16 vCPUs (AMD EPYC).", "Together these used 54 vCPU-hours."]}}